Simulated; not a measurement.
{"formula": "Mg2WMoO6", "space_group": "P1", "property": "magnetic ground state among collinear orders", "method": {"name": "r²SCAN+U (U = 3 eV on W and 2.7 eV on Mo)", "program": "dft", "known_error": "On oxides and halides with a U in our tests, it told rightly whether a magnet has a net moment or is an antiferromagnet in 158 of 184, missed measured ordered moments by 0.3 μB on average, and gave an order to 10 of 11 that really have none. Its competing phases and elements may have used any of our builds. Put on one zero, their energies agreed within 0.13 meV per atom in nine of ten, but about one magnetic run in fifty ended in another state."}, "notes": ["The moments are spins alone, and a site's is that within a sphere whose radius is about 0.4 of its atom's shortest bond. That holds only a third to three quarters of a 4d or 5d ion's spin.", "A label such as O2 counts that element's sites, in the structure's order.", "The values with spin–orbit coupling rest on a further run, with no atom moved and the spins started along c. All the others leave it out.", "The gap in r²SCAN+U may be too narrow, but a U on Mo or W can also open a gap in a crystal that is really a metal.", "The magnetic orders were compared without spin–orbit coupling, which is strong on W, and can change which is lowest.", "With a U, an order of the d orbitals can distort a crystal far more than it really does."], "caution": "Some of these results are doubtful; see the notes after them.", "values": {"magnetic_order": "antiferromagnetic", "kind_of_order_is_decided_in_this_method": true, "net_moment_μB_per_formula_unit": 0.0, "site_moments_μB": {"W": [0.43, -0.43], "Mo": [1.72, -1.72], "O2": [0.04, -0.04], "O5": [0.04, -0.04]}, "with_spin_orbit": {"sizes_of_spin_moments_μB": {"W": 0.41, "Mo": 1.72}}, "without_it_on_the_same_k_points": {"sizes_of_spin_moments_μB": {"W": 0.43, "Mo": 1.72}}, "list_of_orders": [{"order": "the ground state's order (spins opposed in none of the Mo–W pairs at 3.77 Å, all at 3.80 Å, none at 3.83 Å, none at 3.85 Å and all at 3.86 Å)", "energy_meV_per_magnetic_atom": -26}, {"order": "spins opposed in all of the Mo–W pairs at 3.77 Å, half at 3.80 Å, none at 3.83 Å, none at 3.85 Å and all at 3.86 Å", "energy_meV_per_magnetic_atom": -24}, {"order": "spins opposed in none of the Mo–W pairs at 3.77 Å, none at 3.80 Å, none at 3.83 Å, all at 3.85 Å and all at 3.86 Å", "energy_meV_per_magnetic_atom": -13.8}, {"order": "spins opposed in none of the Mo–W pairs at 3.77 Å, half at 3.80 Å, all at 3.83 Å, all at 3.85 Å and all at 3.86 Å", "energy_meV_per_magnetic_atom": -8.7}, {"order": "Mo opposed to W (spins opposed in all of the Mo–W pairs at 3.77 Å, all at 3.80 Å, all at 3.83 Å, all at 3.85 Å and all at 3.86 Å)", "energy_meV_per_magnetic_atom": -1.6}, {"order": "parallel spins", "energy_meV_per_magnetic_atom": 0}]}, "structure": {"cell": {"a": 5.17, "b": 5.216, "c": 5.543, "alpha": 62.27, "beta": 63.04, "gamma": 60.61}, "sites": [["Mg", "1a", 0, 0, 0], ["Mg", "1a", 0.4969, 0.5103, 0.5023], ["W", "1a", 0.2894, 0.3057, 0.1165], ["Mo", "1a", 0.7893, 0.8025, 0.6197], ["O", "1a", 0.0829, 0.3977, 0.8455], ["O", "1a", 0.1894, 0.9181, 0.3247], ["O", "1a", 0.3827, 0.69, 0.8361], ["O", "1a", 0.5445, 0.2054, 0.3306], ["O", "1a", 0.6737, 0.104, 0.8343], ["O", "1a", 0.9032, 0.5827, 0.3191]], "relaxed_in": "r²SCAN+U (U = 3 eV on W and 2.7 eV on Mo)", "starting_structure": "a calculated one from the Materials Project"}, "ground_state": {"method": "r²SCAN+U", "program": "dft", "energy_above_hull_meV_per_atom": 59}, "notes_on_the_results": {"notes": ["By their coarse meshes of k-points, the list's energies can be several meV off.", "The crystal's relaxation began in space group R3 with 10 atoms in the primitive cell, and didn't keep that symmetry.", "An estimate puts this formula's other structure higher. It rests on a stored DFT result in the DFT code's r²SCAN+U+rVV10, shifted by a fit to the scale of the DFT code's r²SCAN+U. Only the shift depends on a structure that a learned potential relaxed.", "The lowest calculated mixture of competing phases rests on the fitted energy of W, with which that metal's compounds are usually off by 0.1 eV for each of its atoms, and seldom by over 0.3. Alloys and other metal-rich compounds of W are left out in r²SCAN+U, and one of them might lower the mixture.", "Spins are parallel out to 3.77 Å, and opposed in all of the Mo–W pairs at 3.80 Å and in 1/3 at 3.84 Å. The spins form (111) layers 2.1 Å apart, two up and two down.", "This is the lowest state found from 17 collinear starts. The list's distances and energies, per W or Mo atom, are from rougher runs with fewer k-points, on the structure relaxed from parallel spins. With the two compared states relaxed and with the full k-points, this state lies 27 meV per W or Mo atom below parallel spins. The list leaves out further states, from −8.6 up.", "The electrons with a U may settle in several states, and this is the lowest that a search found in this cell. The orbitals with a U have less symmetry than the starting structure, and the atoms were free to follow. A run that starts from free atoms' orbitals, with high parallel spins, ends instead in a metal. That lies 18 meV per atom above the lowest state that a search of the orbitals finds, with both on a starting guess that a learned potential had relaxed and DFT hadn't."]}}